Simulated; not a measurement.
{"formula": "Rb2Te2Se3", "space_group": "C2/m", "property": "plasma frequency and Fermi velocity", "method": {"name": "r²SCAN+rVV10", "program": "The DFT code and BoltzTraP2 26.3.1", "known_error": "In our tests on 28 metals, its plasma frequencies missed the measured ones by 13% in the median and were mostly too high, most of all in the magnets Fe and FeSn, at 1.7 and 2.6 times the measured."}, "notes": ["BoltzTraP2 interpolated the bands from 15594 irreducible k-points. The sums over the Fermi surface are at 300 K, without spin–orbit coupling. The plasma frequency is Drude's, unscreened. All electrons are taken to have one mean free path λ, which isn't calculated. Correlations that make electrons heavier are left out."], "caution": "Some of these results are doubtful; see the notes after them.", "structure": {"cell": {"a": 13.796, "b": 5.204, "c": 7.176, "beta": 103.32}, "sites": [["Rb", "4i", 0.3577, 0, 0.7843], ["Te", "4i", 0.0829, 0, 0.6873], ["Se", "2a", 0, 0, 0], ["Se", "4i", 0.3546, 0, 0.2971]], "relaxed_in": "r²SCAN+rVV10", "starting_structure": "a calculated one from the Alexandria database"}, "values": {"plasma_frequency_eV": 3.12, "rms_fermi_velocity_1e5_m_per_s": 6.97, "resistivity_times_mean_free_path_1e-16_ohm_m2": 43.9, "lowest_plasma_frequency_eV": 0.37, "highest_plasma_frequency_eV": 5.32, "resistivity_times_mean_free_path_along_best_axis_1e-16_ohm_m2": 16.1, "resistivity_times_mean_free_path_along_worst_axis_1e-16_ohm_m2": null}, "ground_state": {"method": "r²SCAN+rVV10", "program": "dft", "energy_above_hull_meV_per_atom": 91, "magnetic_order": "none"}, "notes_on_the_results": {"notes": ["The plasma frequency is 5.32 eV along b, 0.86 at 6° from the normal to the ab plane and 0.37 at 6° from a, with a root mean square of 3.12. On their own k-mesh, these sums have 0.27 states per eV and atom at the Fermi level.", "The resistivity times λ is 16.1 × 10⁻¹⁶ Ω m² along b, 187 at 5° from c and 1200 at 5° from the normal to the bc plane, with a harmonic mean of 43.9. A product of over 999 isn't given as a value, since it is only rough, and the k-mesh's noise can make it far too low.", "Its free electrons move almost only along one direction. Such a metal often opens a gap by a Peierls distortion, which needs a larger cell or less symmetry than the relaxation allows.", "The remaining notes are on the crystal's structure and ground state.", "Started from a learned potential's guess instead, DFT relaxes the crystal into another form, with space group C2/m and 35.08 Å³ per atom, which is 19 meV per atom lower.", "Another structure of this formula, one from Alexandria in space group C2/m too but with its atoms arranged differently, lies 19 meV per atom below the crystal."]}, "run_times": {"this_property": ["r²SCAN+rVV10 single point with band energies, 17 runs (7 atoms, 192 k-points): from 11 s (bands at 320 k-points) to 1.9 min (bands at 2,599 k-points) on 16 vCPUs, summing to 12 min.", "BoltzTraP2, band interpolation and Boltzmann transport, 4 runs (7 atoms, 2 bands): from 2 s (102 irreducible k-points) to 10 s (1,690 irreducible k-points) on 4 vCPUs (AMD EPYC), summing to 16 s.", "BoltzTraP2, band interpolation and Boltzmann transport, 2 runs (7 atoms, 2 bands): 92 s (5,457 irreducible k-points) and 14 min (15,594 irreducible k-points) on 32 vCPUs.", "Together these used 11 vCPU-hours."]}}